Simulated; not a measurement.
{"fragment": "SiN(CH3)2", "formula": "SiC2H6N", "face": "NiSi(111)", "about": "Part of a network of reactions for the thermal atomic layer deposition of NiSi on itself. The slab was cut from the crystal at rev-vdW-DF2's lattice (a = 5.156, b = 3.364, c = 5.600 Å), and is 8.2 Å thick, with its lowest 57% of atoms held and Ni and Si outermost. In rev-vdW-DF2 it had the lowest surface energy, by only 1 to 3%, of 39 endings of 9 low-index faces that aren't polar, each in its smallest cell, at chemical potentials midway between those of the film's equilibria with its two neighbouring solids. In rev-vdW-DF2's tests of this slab with Cl, CO and an adatom, a finer k-mesh than the energies' moved an energy of adsorption by up to 0.01 eV (0.8%), a wider cell (where the site was the same) by 0.009 eV (0.7%), and more held layers by 0.03 eV (2.3%), where the percentages are of those energies' mean size.", "method": "Plane-wave PAW DFT. rev-vdW-DF2 made the structures and vibrations, from starts that learned potentials proposed, and r²SCAN+rVV10, optB88-vdW and RPBE are single points on those structures. optB88-vdW is close kin to rev-vdW-DF2, so their agreement shows little, and RPBE has no dispersion, so it binds large fragments too weakly. A star marks what is adsorbed. Each fragment is alone in its cell on a clean face, where a film that grows is crowded and rough. Energies are electronic, with no zero-point energy unless they say so. The slab is Ni42Si48, with its lowest 51 atoms held, in a cell of 1.16 nm² by 25 Å, with a dipole correction. Its k-mesh is 2×2 shifted for structures and 3×3 shifted for energies, which are extrapolated from a Gaussian smearing of 0.2 eV. Each energy had a search for lower electronic states. rev-vdW-DF2's also tested for a magnet, and the other methods have spin only where it found one. Free molecules and solids were relaxed in rev-vdW-DF2 too, in cells and meshes of their own, and each method has one cutoff for them and the slab. Atoms count as bonded within 1.22 times the sum of their covalent radii plus 0.1 Å, and hollows of different stacking aren't told apart. Wavenumbers are with the slab held still, so by the reduced mass the stretch of a bond to one of its atoms is too low, by up to about half where that atom is much the lighter.", "search": "The learned potential PET-MAD relaxed 112 starts, which were made by docking it at random sites. It then tried 64 changes to the lowest. Another learned potential relaxed 144 more starts. DFT relaxed 5 of the proposed structures.", "known_errors": ["Against 9 binding energies of H, O and small molecules on Ru, Rh and Ir, derived from measurements, the mean absolute error was 0.33 eV (29% of the mean size) in rev-vdW-DF2, 0.49 (43%) in r²SCAN+rVV10, 0.33 (29%) in optB88-vdW and 0.29 (25%) in RPBE. In rev-vdW-DF2, all of them were too strong. RPBE's error is mostly that of NH₃ and two alkanes, which it binds too weakly or not at all. In rev-vdW-DF2, 7 differences between them of over 0.2 eV (0.61 on average) were 25% off, and 100% had the right sign. So rev-vdW-DF2 missed our pass mark (0.2 eV and 25%, with differences under 50% off and 85% right in sign). Trends between faces are barely tested. No measured case had a halogen, a precursor or a large ligand, or was on Mo or a compound.", "A random 75 early fragments were searched again, about three times as hard and from another seed. In rev-vdW-DF2 that found a state over 0.1 eV lower (3% of a mean formation energy) in 6 of them, by at most 0.8 eV. The larger ones among them had had about 50 to 65 starts on PET-MAD, where later ones have 112."], "formation_energy_eV": {"reaction": "2 CH4(g) + NH3(g) + SiH4(g) → SiN(CH3)2* + 4.5 H2(g)", "rev-vdW-DF2": 0.28, "r²SCAN+rVV10": 0.24, "optB88-vdW": 0.47, "RPBE": 1.65, "range": "1.41 eV, 214% of their mean size (0.23 eV without RPBE)", "signs": "agree"}, "in_rev-vdW-DF2": {"bonded": "N to 1 Si; Si to 3 Ni and 3 Si", "bonds_to_the_slab_Å": {"N5–Si(s)": [1.99], "Si10–Si(s)": [2.3, 2.36, 2.54], "Si10–Ni(s)": [2.35, 2.38, 2.54]}, "own_bonds_Å": {"C1–N5": 1.49, "N5–C6": 1.49, "N5–Si10": 1.91}, "bader_charge_e": -0.31, "bader_charges_e": {"C1": 0.28, "N5": -1.5, "C6": 0.28, "Si10": 0.46}, "work_function_eV": {"clean": 4.92, "with_it": 3.99}, "d_band_centre_of_the_bonded_atoms_when_clean_eV": -2.14, "largest_move_of_a_slab_atom_Å": 0.47, "wavenumbers_cm-1": "109 129 155 175 203 216 280 294 371 400 432 530 881 1000 1073 1094 1137 1195 1382 1408 1412 1422 1432 1440 2921 2929 2995 3002 3005 3023", "poses_and_their_eV_above_it_on_the_structures_mesh": [["N to 1 Si; Si to 3 Ni and 3 Si", 0.0], ["Si to 2 Ni and 3 Si", 0.01], ["N to 1 Si; Si to 2 Ni and 3 Si", 0.22], ["Si to 1 Ni and 3 Si", 0.27]], "structure_Å": "C1 0.00 0.00 2.58; H2 0.87 -0.12 3.25; H3 -0.89 0.23 3.18; H4 -0.16 -0.94 2.04; N5 0.26 1.12 1.64; C6 0.59 2.32 2.44; H7 0.67 3.21 1.80; H8 -0.21 2.49 3.18; H9 1.55 2.18 2.96; Si10 -0.99 1.35 0.23; Si(s) 1.45 0.68 0.11; Ni(s) -0.05 -0.20 -1.54; Ni(s) 0.42 2.37 -1.35; Si(s) -1.62 3.42 -0.72; Si(s) -2.05 -0.65 -0.21; Ni(s) -3.32 1.61 -0.19"}, "run_times": ["a search for a fragment's poses with the learned potential PET-MAD (100 atoms): 706 s on 16 vCPUs (AMD EPYC).", "relaxations with a learned potential, and not DFT (100 atoms): 31 s on one shared H100.", "rev-vdW-DF2 relaxation of a slab, 6 runs (90 to 100 atoms): 40 to 341 s each on 16 vCPUs (AMD EPYC).", "rev-vdW-DF2 single point on a slab, with a search for lower electronic states, 4 runs (90 to 100 atoms): 27 to 422 s each on 16 vCPUs (AMD EPYC).", "r²SCAN+rVV10 single point on a slab, with a search for lower electronic states, 2 runs (90 to 100 atoms): 126 to 226 s each on 16 vCPUs (AMD EPYC).", "optB88-vdW single point on a slab, with a search for lower electronic states, 2 runs (90 to 100 atoms): 44 to 77 s each on 16 vCPUs (AMD EPYC).", "RPBE single point on a slab, with a search for lower electronic states, 2 runs (90 to 100 atoms): 29 to 51 s each on 16 vCPUs (AMD EPYC).", "rev-vdW-DF2 force constants of an adsorbate by finite differences in the DFT code, 2 runs (100 atoms): 647 to 897 s each on 16 vCPUs (AMD EPYC)."]}